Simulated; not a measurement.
{"formula": "Nb4FeNi", "space_group": "P4/mcc", "property": "Bader charges", "method": {"name": "r²SCAN, with Bader's analysis of the density", "program": "our DFT code", "known_error": "In our tests on over 100 crystals, our DFT code's and VASP's mean charges of an element differed by 0.01 e in the median, and by about 0.3 e at most, in perchlorates, where our DFT code's match a calculation with all the electrons."}, "notes": ["A Bader charge is not an oxidation state: in a salt it's usually smaller, and in an alloy it also counts how the atoms share the space.", "Our own script averages the atoms' charges, and gives any maximum of the density on a bond between two like atoms of a non-metal or metalloid to those atoms.", "Electrons between the atoms, as in an electride, count as an atom's unless the density has a maximum there.", "The remaining notes are on the crystal's structure and ground state.", "r²SCAN puts the magnetic metals Cr, Fe and Co too low in energy beside many of their compounds, so one that has been made can seem unstable, most of all where that element is among its competing phases.", "r²SCAN can give a metal moments that are too large, or that the real one lacks, and can choose the wrong order."], "values": {"mean_charges_e": {"Nb": 0.55, "Fe": -1.05, "Ni": -1.17}, "mean_basin_volumes_Å3": {"Nb": 16.3, "Fe": 14.6, "Ni": 14.5}}, "structure": {"cell": {"a": 6.198, "c": 4.914}, "sites": [["Nb", "8m", 0.1591, 0.3409, 0], ["Fe", "2a", 0, 0, 0.25], ["Ni", "2c", 0.5, 0.5, 0.25]], "relaxed_in": "r²SCAN", "starting_structure": "a calculated one from the Alexandria database"}, "ground_state": {"method": "r²SCAN", "program": "our DFT code", "energy_above_hull_meV_per_atom": 34, "magnetic_order": "ferromagnetic"}, "run_times": {"this_property": ["Our DFT code, r²SCAN single point with Bader charges (12 atoms, 448 k-points, spin-polarised): 35 s on 16 vCPUs (AMD EPYC)."]}}